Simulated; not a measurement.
{"formula": "Na3Y2ScO6", "space_group": "C2/m", "property": "band gap", "method": {"name": "HSE06, without phonons or spin–orbit coupling, but for the values that name the coupling", "program": "dft"}, "notes": ["HSE06's band edges were sought on its k-mesh, at points where the ground state's bands lie at or near their edges, and where its own levels pointed to a narrower gap. So a place that symmetry doesn't fix is usually taken from those bands, and is only rough.", "Coordinates of k are in the reciprocal axes of the conventional cell."], "structure": {"cell": {"a": 5.753, "b": 9.974, "c": 5.79, "beta": 109.2}, "sites": [["Na", "2a", 0, 0, 0], ["Na", "4g", 0, 0.3399, 0], ["Y", "4h", 0, 0.1669, 0.5], ["Sc", "2d", 0, 0.5, 0.5], ["O", "4i", 0.2507, 0, 0.7081], ["O", "8j", 0.2287, 0.3409, 0.7104]], "relaxed_in": "r²SCAN", "starting_structure": "a calculated one from the Alexandria database"}, "values": {"band_gap_eV": 6.05, "gap_type": "indirect", "valence_top_at": "Γ", "conduction_bottom_at": "zone-boundary point k = (0, 1, 0)", "least_direct_gap_eV": 6.14, "least_direct_gap_at": "near k = (0, 0.9, 0)", "band_gap_with_spin_orbit_eV": 6.04}, "ground_state": {"method": "r²SCAN", "program": "dft", "energy_above_hull_meV_per_atom": 20, "band_gap_eV": 4.91, "magnetic_order": "none"}, "notes_on_the_results": {"notes": ["The gap with spin–orbit coupling is HSE06's, less the 0.01 eV that the coupling takes from the gap in r²SCAN on this structure."], "on_the_method": {"known_error": "In our tests on 19 crystals other than halides to which it gave over 6 eV, HSE06 missed the measured gap, mostly an edge of absorption, by 0.65 eV on average, and was usually too narrow."}}, "run_times": {"this_property": ["HSE06 single point with band energies (12 atoms, 36 k-points, bands at 6 k-points): 11 s on 16 vCPUs (Intel Xeon).", "r²SCAN+SOC single point with band energies (12 atoms, 4×4×4 k-mesh, with a search for the band edges over many further k-points): 18 s on 16 vCPUs (Intel Xeon).", "Together these used 7.7 vCPU-minutes.", "Of these, the runs added for a study of the band edges with spin–orbit coupling (methods run: r²SCAN+SOC) used 4.8 vCPU-minutes.", "A calculation may also rest on runs that weren't added for it."]}}